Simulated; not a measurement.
{"formula": "Ba2Ag3Ga4Sn", "space_group": "P-4m2", "property": "relaxed structure and formation energy", "method": {"name": "r²SCAN", "program": "dft", "known_error": "On alloys and other crystals with few anions or none in our tests, it missed measured formation enthalpies by 0.05 eV per atom and volumes by 1.5% on average. Its competing phases and elements may have used any of our builds. Put on one zero, their energies agreed within 0.13 meV per atom in nine of ten, but about one magnetic run in fifty ended in another state."}, "notes": ["A learned potential took the relaxation's first steps, and DFT finished it. No distortion of lower symmetry was looked for, except any that an order of spins or orbitals brings, so the crystal may be unstable against one.", "The values with spin–orbit coupling rest on a further run, with no atom moved. All the others leave it out.", "The hull is built from a list of measured and predicted phases of these elements, in the same method. Most of those were relaxed by a learned potential and then loosely by DFT, which in a few left the potential's cell as it was.", "In our tests the cohesive energies of 22 transition metals missed by 0.4 eV per atom on average, and a compound carries its elements' errors in proportion.", "The states at the Fermi level are averaged over about 0.1 eV.", "A label such as Ag1 counts that element's sites, in the structure's order.", "The formation energy is relative to bcc Ba, fcc Ag, α-Ga and grey Sn.", "Our list of phases has no other structure of this formula, so none was compared.", "r²SCAN puts grey tin, the reference for Sn, about 0.1 eV per atom too far below white tin, the metal (against the real difference in Mehl et al., arXiv:2010.07168). So a metal's formation energy can be about 0.1 eV too high for each Sn atom, as our fit to measured intermetallics also finds, with a wide scatter. That changes its energy above the hull only where elemental Sn is a competing phase."], "values": {"formation_energy_eV_per_atom": -0.36, "energy_above_hull_meV_per_atom": 70, "cohesive_energy_eV_per_atom": 3.09, "band_gap_eV": 0.0, "states_at_fermi_level_per_eV_per_atom": 0.47, "unenhanced_sommerfeld_coefficient_mJ_per_K2_per_mol_of_atoms": 1.11, "density_g_per_cm3": 6.9, "volume_Å3_per_atom": 23.98, "magnetic_order": "none", "formation_energy_with_spin_orbit_eV_per_atom": -0.361, "band_gap_with_spin_orbit_eV": 0.0, "states_at_fermi_level_with_spin_orbit_per_eV_per_atom": 0.47, "dimensions_of_bonding": 3, "is_polar": false, "nearest_neighbours_Å": {"Ag–Ga": 2.68, "Ga–Sn": 2.81, "Ba–Ga": 3.5}, "neighbours": {"Ba": "8 Ga (4 at 3.50 and 4 at 3.59 Å), 6 Ag (4 at 3.51 and 2 at 3.73 Å) and 2 Sn at 3.73 Å", "Ag1": "4 Ga at 2.81 Å, 4 Sn at 3.24 Å and 4 Ba at 3.73 Å [distorted cuboctahedron]", "Ag2": "5 Ga (1 at 2.68 and 4 at 2.69 Å) and 4 Ba at 3.51 Å", "Ga1 and Ga2": "4 Ag at 2.69 Å, 4 Ga at 3.24 Å and 4 Ba at 3.59 Å", "Ga3": "3 Ag (1 at 2.68 and 2 at 2.81 Å), 2 Sn at 2.81 Å and 4 Ba at 3.50 Å", "Sn": "4 Ga at 2.81 Å, 4 Ag at 3.24 Å and 4 Ba at 3.73 Å [distorted cuboctahedron]"}, "lowest_mixture_of_other_formulas": [{"formula": "BaGa4", "space_group": "I4/mmm", "share_of_atoms": 0.5, "formation_energy_eV_per_atom": -0.509, "structure_is_from": "the Materials Project"}, {"formula": "BaAgSn", "space_group": "Imm2", "share_of_atoms": 0.3, "formation_energy_eV_per_atom": -0.583, "structure_is_from": "OQMD"}, {"formula": "Ag", "share_of_atoms": 0.2}], "energy_above_that_mixture_meV_per_atom": 70}, "structure": {"cell": {"a": 4.581, "c": 11.429}, "sites": [["Ba", "2g", 0, 0.5, 0.2575], ["Ag", "1a", 0, 0, 0], ["Ag", "2g", 0, 0.5, 0.6235], ["Ga", "1c", 0.5, 0.5, 0.5], ["Ga", "1d", 0, 0, 0.5], ["Ga", "2g", 0, 0.5, 0.8579], ["Sn", "1b", 0.5, 0.5, 0]], "relaxed_in": "r²SCAN", "before_relaxation": {"source": "a calculated one from the Alexandria database", "space_group": "P-4m2", "cell": {"a": 4.621, "c": 11.557}, "sites": [["Ba", "2g", 0, 0.5, 0.2568], ["Ag", "1a", 0, 0, 0], ["Ag", "2g", 0, 0.5, 0.6243], ["Ga", "1c", 0.5, 0.5, 0.5], ["Ga", "1d", 0, 0, 0.5], ["Ga", "2g", 0, 0.5, 0.8566], ["Sn", "1b", 0.5, 0.5, 0]]}}, "notes_on_the_results": {"notes": ["No lower state came from starting with parallel spins."]}, "run_times": {"relaxation_and_ground_state": ["The learned potential PET-MAD, first guess at the structure, which DFT may not use (10 atoms): 12 s on 4 vCPUs (AMD EPYC).", "r²SCAN single point, 5 runs (10 atoms): from 15 s (128 k-points, light settings) to 32 s (384 k-points) on 4 vCPUs (AMD EPYC), summing to 1.9 min.", "r²SCAN relaxation (10 atoms, 192 k-points, 6 steps): 14 s on 16 vCPUs (AMD EPYC).", "r²SCAN single point with band energies (10 atoms, 196 k-points, bands at 101 k-points): 15 s on 16 vCPUs (AMD EPYC).", "r²SCAN single point with density of states (10 atoms, 147 k-points, 1,176-point k-mesh for the density of states): 25 s on 16 vCPUs (AMD EPYC).", "r²SCAN+SOC single point with density of states (10 atoms, 147 k-points, 1,176-point k-mesh for the density of states): 61 s on 16 vCPUs (AMD EPYC).", "Together these used 39 vCPU-minutes."]}}